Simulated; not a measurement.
{"formula": "MgO", "crystal": "MgO", "space_group": "Fm-3m", "property": "how much a point defect lowers the lattice thermal conductivity", "of": {"defect": "N on O's site", "site": "4b (0.5, 0.5, 0.5)", "charge": 1, "unpaired_electrons": 2, "guest's_distance_from_that_site_in_r²SCAN_Å": 0.0, "masses_amu": {"N": 14.0, "O": 16.0}, "1e20_per_cm3_as_percent_of_the_atoms": 0.092}, "series": ["Defects on O's site in MgO, at a charge of +1, as scatterers of heat", "N on O's site in MgO, at each charge, as a scatterer of heat", "N on O's site in different crystals, at a charge of +1, as a scatterer of heat"], "method": {"programs": "VASP 6.6.1 for the forces, phono3py 4.13 for three-phonon scattering and the Boltzmann equation, FourPhonon 1.3 for four-phonon scattering, and our own scripts for the sum over the three lowest branches, isotope scattering (by Tamura's formula), relaxations, force constants and T-matrix", "steps": ["The defect's spin and starting structure were taken from a separate search of ours in VASP, among several structures. By that search's energies in r²SCAN, set against HSE06's band edges, this is its stable charge for Fermi levels from 0.37 to 1.25 eV above the valence-band top, in a gap of 6.54 eV.", "It was relaxed in r²SCAN in supercells of 64 and 216 sites, and from r²SCAN's structure in HSE06 and in PBEsol in 64, each at that method's own lattice constants, in a uniform background charge, with its spin held. Since one k-point can distort a defect in the small supercell, r²SCAN relaxed it there with 4 symmetric ones, and the force that one alone then leaves was taken out of the other two methods' relaxations. Its distances and stretching constants are given for the large supercell in r²SCAN, and for the small one in the other two. ", "In each of those, force constants were calculated for the guest and its first neighbours, and for any far-moved or spin-bearing atoms and their neighbours, by moves of ±0.02 Å, with symmetry used for equivalent atoms. In r²SCAN's small supercell that was done for the nearest 19 atoms, out to about the second neighbours, and every method takes the outer ones' part from there. HSE06 and PBEsol take the change from the small supercell to the large one from r²SCAN. Further out, to about 8 Å, the change in the force constants comes from the defect's strain and the pure crystal's third-order constants.", "Each phonon's rate of scattering is the T-matrix's, which holds to all orders for one defect in an endless crystal (after Mingo and others, 2010). It's averaged over the defect's orientations, multiplied by the concentration, and added to the phonon's other rates. A rate that is given for a frequency is a weighted mean over the phonons within about 12% of it, each scaled to it as the fourth power (or within about 20% and as the square, for the pure crystal's). So near a sharp resonance it can be far from the rate at that very frequency. Mass and bonds interfere, so their separate parts don't add up to the whole. A resonance here is a frequency at which one scattering channel's phase shift rises through an odd multiple of π/2, where that channel scatters as strongly as it can. It may be sharp or very broad, and is counted only if the shift goes on by at least 0.1π before it falls back. The shifts are found with the crystal's spectrum smoothed over about 0.2% of its highest frequency, so a resonance that needs a sharper feature of that spectrum, such as a flat band's edge, isn't counted. In 200 tests on coarser grids of frequencies and wavevectors, 96% gave the same result within 3%. In the others the lowest resonance moved by up to 60%, or was found on only one grid.", "The pure crystal was relaxed in each method, at 0 K and with no thermal expansion. HSE06's was relaxed in r²SCAN with the hybrid's change in the forces and stress added, as found in a supercell of 64 atoms.", "Its harmonic force constants come from moving each atom by ±0.02 Å, in r²SCAN in a supercell of 216 atoms. HSE06's and PBEsol's are those, plus the method's own difference from r²SCAN in 64 atoms. Each supercell has one k-point, away from Γ, and a cutoff of 420 eV. The dipoles' long-range part has VASP's Born charges in PBEsol, and the electronic permittivity in r²SCAN from our DFT code. It's multiplied by 1.01 in HSE06 and 0.92 in PBEsol, as fitted to their distant force constants.", "Its third- and fourth-order constants were fitted to the forces in small, randomly shaken supercells, in r²SCAN and in PBEsol. HSE06 has no fit of its own. It takes r²SCAN's, with the third order multiplied by 0.98, the ratio of the two methods' cubic forces in one shaken supercell.", "The conductivity is the lattice's alone, with three-phonon, four-phonon and natural isotope scattering, and is a mean over directions unless one is named. Relaxation times were summed over a mesh of 29,791 wavevectors, except in the three lowest branches, which our own script summed over 6,000 distinct ones that crowd towards Γ. There the three- and four-phonon rates are interpolated, with the three-phonon ones near Γ calculated on meshes two and four times as fine. For longer waves than were calculated, both are taken to fall as the square of the frequency. What the full solution of the Boltzmann equation adds to the relaxation times' result was taken from a mesh of 9,261 wavevectors, and the tunnelling between branches was added."], "known_error": "This method missed our pass mark against measurements at 300 K. For 11 impurities that give few free carriers, r²SCAN's added thermal resistivity is typically off by a factor of 1.6, either way, where the mark was 1.5. The worst three are off by 2.5 to 3, and the conductivity itself typically by 22%. Of 21 pairs of their samples that differ clearly, 15 are in the right order. A twelfth impurity gave no result. No oxide is in that check. It's much worse for dopants that give free carriers. For five in Si, 3C-SiC and GaN, the measured added resistivity is typically four times r²SCAN's, and can be far more, probably because the carriers' own scattering is left out. So these values aren't those of a crystal with that many free carriers. The change in the force constants is cut off beyond the nearest atoms, in every method alike. Against r²SCAN's own forces for a frozen sound wave, on ten dopants, that put the bonds' part of the scattering off by about 10% in the middle of the acoustic band, and by a typical factor of 1.5 (2.7 at worst) at the lowest frequencies tested, either way. Against published calculations of 12 defects, r²SCAN's added resistivity is within 40% for nine. For three shallow dopants it's about two to four times smaller than theirs, which we haven't explained."}, "results": {"r²SCAN": {"mean_conductivity_at_300_K_without_free_carriers_W_per_m_K": {"pure": 50.4, "1e17 per cm³": 50.3, "1e18 per cm³": 50.2, "1e19 per cm³": 48.4, "1e20 per cm³": 37.7, "1e21 per cm³": 16.2}, "defects_per_cm3_that_lower_it_by": {"a tenth": 2.9e+19, "half": 3.7e+20}, "with_1e20_defects_per_cm3": {"fall_at_300_K_percent": 25, "added_thermal_resistivity_at_300_K_m_K_per_kW": 6.7, "conductivity_at_300_K_with_part_of_the_scattering_W_per_m_K": {"the change of mass alone": 50.3, "the change of the bonds alone": 37.6}, "other_conductivities_W_per_m_K": {"at 200 K": {"pure": 81.8, "with_defects": 52.7}, "at 400 K": {"pure": 36.0, "with_defects": 29.2}, "at 600 K": {"pure": 22.3, "with_defects": 19.5}, "with boundaries that limit free paths to 20 nm, at 300 K": {"pure": 19.7, "with_defects": 16.6}, "with boundaries that limit free paths to 100 nm, at 300 K": {"pure": 32.9, "with_defects": 25.4}, "with boundaries that limit free paths to 1000 nm, at 300 K": {"pure": 44.2, "with_defects": 32.7}}, "below_which_half_of_the_heat_is_carried_by_relaxation_times_at_300_K": {"frequency_THz": {"pure": 6.9}, "free_path_nm": {"pure": 33}}, "mean_scattering_rates_of_phonons_at_300_K_per_ns": {"2 THz": {"by_the_defects": 2.3, "by_their_mass_alone": 0.00055, "by_their_bonds_alone": 2.3, "in_the_pure_crystal": 55}, "3 THz": {"by_the_defects": 13, "by_their_mass_alone": 0.0026, "by_their_bonds_alone": 13}, "4 THz": {"by_the_defects": 41, "by_their_mass_alone": 0.0078, "by_their_bonds_alone": 41, "in_the_pure_crystal": 300}, "6 THz": {"by_their_mass_alone": 0.033, "in_the_pure_crystal": 330}, "8 THz": {"by_the_defects": 120, "by_their_mass_alone": 0.05, "by_their_bonds_alone": 120, "in_the_pure_crystal": 370}, "12 THz": {"by_their_mass_alone": 3.4, "in_the_pure_crystal": 540}}}, "lowest_resonance": {"frequency_THz": 11}, "the_guest's_neighbours": [{"to": "6 Mg", "distance_Å": 2.2, "stretching_constant_eV_per_Å2": 2.1}], "O's_neighbours_in_the_pure_crystal": [{"to": "6 Mg", "distance_Å": 2.1, "stretching_constant_eV_per_Å2": 1.4}], "principal_stiffnesses_against_moving_that_atom_alone_eV_per_Å2": {"N": [7.4, 7.4, 11.1], "O in the pure crystal": [12.7, 12.7, 12.7]}}, "HSE06": {"mean_conductivity_at_300_K_without_free_carriers_W_per_m_K": {"pure": 51.2, "1e17 per cm³": 51.2, "1e18 per cm³": 51.0, "1e19 per cm³": 49.4, "1e20 per cm³": 38.6, "1e21 per cm³": 16.5}, "defects_per_cm3_that_lower_it_by": {"a tenth": 3.1e+19, "half": 3.8e+20}, "with_1e20_defects_per_cm3": {"fall_at_300_K_percent": 25, "added_thermal_resistivity_at_300_K_m_K_per_kW": 6.4, "conductivity_at_300_K_with_part_of_the_scattering_W_per_m_K": {"the change of mass alone": 51.1, "the change of the bonds alone": 38.5}, "other_conductivities_W_per_m_K": {"at 200 K": {"pure": 83.3, "with_defects": 53.8}, "at 400 K": {"pure": 36.7, "with_defects": 29.9}, "at 600 K": {"pure": 22.6, "with_defects": 19.9}, "with boundaries that limit free paths to 20 nm, at 300 K": {"pure": 19.8, "with_defects": 16.7}, "with boundaries that limit free paths to 100 nm, at 300 K": {"pure": 33.2, "with_defects": 25.6}, "with boundaries that limit free paths to 1000 nm, at 300 K": {"pure": 44.8, "with_defects": 33.3}}, "below_which_half_of_the_heat_is_carried_by_relaxation_times_at_300_K": {"frequency_THz": {"pure": 6.8}, "free_path_nm": {"pure": 34}}, "mean_scattering_rates_of_phonons_at_300_K_per_ns": {"2 THz": {"by_the_defects": 3.0, "by_their_mass_alone": 0.00056, "by_their_bonds_alone": 3.0, "in_the_pure_crystal": 53}, "3 THz": {"by_the_defects": 16, "by_their_mass_alone": 0.0027, "by_their_bonds_alone": 16}, "4 THz": {"by_the_defects": 48, "by_their_mass_alone": 0.008, "by_their_bonds_alone": 48, "in_the_pure_crystal": 290}, "6 THz": {"by_their_mass_alone": 0.033, "in_the_pure_crystal": 330}, "8 THz": {"by_their_mass_alone": 0.05, "in_the_pure_crystal": 370}, "12 THz": {"by_their_mass_alone": 3.4, "in_the_pure_crystal": 540}}}, "lowest_resonance": {"frequency_THz": 10}, "the_guest's_neighbours": [{"to": "6 Mg", "distance_Å": 2.2, "stretching_constant_eV_per_Å2": 2.1}], "O's_neighbours_in_the_pure_crystal": [{"to": "6 Mg", "distance_Å": 2.1, "stretching_constant_eV_per_Å2": 1.3}], "principal_stiffnesses_against_moving_that_atom_alone_eV_per_Å2": {"N": [6.8, 6.8, 11.1], "O in the pure crystal": [12.8, 12.8, 12.8]}}, "PBEsol": {"mean_conductivity_at_300_K_without_free_carriers_W_per_m_K": {"pure": 50.5, "1e17 per cm³": 50.5, "1e18 per cm³": 50.1, "1e19 per cm³": 47.1, "1e20 per cm³": 32.9, "1e21 per cm³": 11.6}, "defects_per_cm3_that_lower_it_by": {"a tenth": 1.6e+19, "half": 2.1e+20}, "with_1e20_defects_per_cm3": {"fall_at_300_K_percent": 35, "added_thermal_resistivity_at_300_K_m_K_per_kW": 11, "conductivity_at_300_K_with_part_of_the_scattering_W_per_m_K": {"the change of mass alone": 50.5, "the change of the bonds alone": 32.8}, "other_conductivities_W_per_m_K": {"at 200 K": {"pure": 81.1, "with_defects": 42.1}, "at 400 K": {"pure": 36.2, "with_defects": 26.3}, "at 600 K": {"pure": 22.3, "with_defects": 18.0}, "with boundaries that limit free paths to 20 nm, at 300 K": {"pure": 20.0, "with_defects": 16.3}, "with boundaries that limit free paths to 100 nm, at 300 K": {"pure": 33.5, "with_defects": 24.0}, "with boundaries that limit free paths to 1000 nm, at 300 K": {"pure": 44.8, "with_defects": 29.3}}, "below_which_half_of_the_heat_is_carried_by_relaxation_times_at_300_K": {"frequency_THz": {"pure": 6.9}, "free_path_nm": {"pure": 30}}, "mean_scattering_rates_of_phonons_at_300_K_per_ns": {"2 THz": {"by_their_mass_alone": 0.00061, "in_the_pure_crystal": 55}, "3 THz": {"by_their_mass_alone": 0.0029, "in_the_pure_crystal": 150}, "4 THz": {"by_their_mass_alone": 0.0087, "in_the_pure_crystal": 290}, "6 THz": {"by_their_mass_alone": 0.037, "in_the_pure_crystal": 310}, "8 THz": {"by_their_mass_alone": 0.057, "in_the_pure_crystal": 350}, "12 THz": {"by_their_mass_alone": 3.9, "in_the_pure_crystal": 550}}}, "lowest_resonance": {"frequency_THz": 3.2}, "the_guest's_neighbours": [{"to": "6 Mg", "distance_Å": 2.17, "stretching_constant_eV_per_Å2": 2.4}], "O's_neighbours_in_the_pure_crystal": [{"to": "6 Mg", "distance_Å": 2.1, "stretching_constant_eV_per_Å2": 1.3}], "principal_stiffnesses_against_moving_that_atom_alone_eV_per_Å2": {"N": [8.1, 8.8, 10.8], "O in the pure crystal": [11.9, 11.9, 11.9]}}}, "structure": {"host": {"cell_in_Å": {"r²SCAN": {"a": 4.193}, "HSE06": {"a": 4.197}, "PBEsol": {"a": 4.208}}, "sites_in_r²SCAN": [["Mg", "4a", 0.0, 0.0, 0.0], ["O", "4b", 0.5, 0.5, 0.5]], "starting_structure": "a measured one from the Crystallography Open Database"}, "the_guest's_place_in_r²SCAN_as_fractions_of_the_cell": [0.5, 0.5, 0.5], "nearby_atoms_in_r²SCAN_in_Å_from_the_guest_with_x_along_a_and_y_in_the_plane_of_a_and_b": [["N", 0.0, 0.0, 0.0], ["Mg", -0.03, -0.03, -2.2], ["Mg", -0.03, -2.2, -0.03], ["Mg", 2.2, 0.03, 0.03], ["Mg", 0.03, 0.03, 2.2], ["Mg", -2.2, -0.03, -0.03], ["Mg", 0.03, 2.2, 0.03], ["O", 0.0, 2.06, -2.06], ["O", 0.0, -2.06, 2.06], ["O", 2.06, -2.06, 0.0], ["O", 2.06, 0.0, -2.06], ["O", -2.06, 2.06, 0.0], ["O", -2.06, 0.0, 2.06], ["O", 2.11, 2.11, 0.01], ["O", -2.11, -2.11, -0.01], ["O", -2.11, -0.01, -2.11], ["O", 2.11, 0.01, 2.11], ["O", -0.01, -2.11, -2.11], ["O", 0.01, 2.11, 2.11]]}, "notes": {"on all the methods": ["These values are for this defect alone, spread at random, with no clusters or precipitates. The higher concentrations may be far more than the crystal can dissolve.", "A charged defect comes with free carriers or with other defects that balance its charge, and their own scattering is left out, as is any heat that carriers conduct. For a shallow dopant, the free carriers can scatter more than the dopant does.", "The charge's pull on the ions is included only within the supercell. In 16 tests in r²SCAN, carrying it on to 11 Å by Coulomb's law typically raised the added resistivity by about 10% (from −4 to +21%), so it's probably a little low here, unless other charges screen that pull. The rates at the lowest frequencies typically rose by half, and at most nearly threefold, while some others fell. In 56 more tests it moved the lowest resonance by over 10% in about a tenth, and at most by a factor of two.", "Scattering by the defect's spin, or by its hopping between equivalent distortions, is left out.", "Spin–orbit coupling is left out.", "In r²SCAN, the added resistivity at 1e20 per cm³ changes by 0.78% without the finest mesh of wavevectors, by relaxation times, and by 12% if the second neighbours' own force constants come from the strain alone.", "The pure crystal's own force constants and scattering rates were calculated once beforehand, in 138 core-hours, which the runs below leave out.", "VASP prints its BRMIX warning once in a charged cell's first, rough run, since that starts from neutral atoms' density. That one is harmless."], "on HSE06": ["Left free, it lost some of the symmetry of r²SCAN's structure in the small supercell, but gained only 2 meV by that. The single k-point lacks that symmetry too and is the likely cause, so it was relaxed again with the symmetry held, and that is the structure used."], "on PBEsol": ["Its highest filled level lies only 0.23 eV below the lowest empty one of that spin. The force constants are sensitive to that gap, and phonons may also scatter by exciting the electrons, which is left out.", "Left free, it lost some of the symmetry of r²SCAN's structure in the small supercell, but gained only 37 meV by that. The single k-point lacks that symmetry too and is the likely cause, so it was relaxed again with the symmetry held, and that is the structure used. "]}, "run_times": ["r²SCAN relaxation in VASP, 2 runs (64 to 216 atoms): 754 to 3,111 s each on 32 vCPUs (AMD EPYC, Intel Xeon).", "r²SCAN relaxation in VASP (64 atoms): 122 s on 16 vCPUs (AMD EPYC).", "r²SCAN force constants in VASP (64 atoms): 1,556 s on 16 vCPUs (Intel Xeon).", "the change in the force constants, and the supercell's stability, 4 runs: 1 to 2 s each on 4 vCPUs (AMD EPYC, Intel Xeon).", "r²SCAN force constants in VASP, 2 runs (216 atoms): 4,806 to 5,182 s each on 32 vCPUs (AMD EPYC).", "the change in the force constants, matched between the supercells, 3 runs: 1 to 2 s each on 4 vCPUs (Intel Xeon).", "the T-matrix, and the Boltzmann equation in phono3py, 3 runs: 287 to 475 s each on 16 vCPUs (AMD EPYC, Intel Xeon).", "the scattering's phase shifts, for any resonances, 3 runs: 53 to 74 s each on 16 vCPUs (AMD EPYC, Intel Xeon).", "HSE06 relaxation in VASP, 3 runs (64 atoms): 278 to 1,641 s each on 16 vCPUs (AMD EPYC).", "HSE06 single point, with the orbitals' phases, in VASP (64 atoms): 170 s on 16 vCPUs (AMD EPYC).", "HSE06 force constants in VASP (64 atoms): 2,199 s on 16 vCPUs (AMD EPYC).", "PBEsol relaxation in VASP, 2 runs (64 atoms): 290 to 704 s each on 16 vCPUs (AMD EPYC, Intel Xeon).", "PBEsol force constants in VASP (64 atoms): 1,035 s on 16 vCPUs (Intel Xeon)."]}